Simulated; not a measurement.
{"property": "XPS core-level shifts at a defect", "host": "orthorhombic Si₂N₂O", "formula": "Si2N2O", "space_group": "Cmc2_1", "defect": "Ti on a site of Si", "symbol": "Ti_Si(0)", "charge": 0, "series": ["Core-level shifts of the host's atoms around a guest on a site of Si in orthorhombic Si₂N₂O"], "method": "Every value is calculated by DFT, and not measured, in the plane-wave PAW program VASP 6.6.1. The cell has 160 sites, on a lattice from r²SCAN in our DFT code, with one mean-value k-point, a cutoff of 410 eV and the PAW files N, O, Si_GW and Ti_sv. The start is the lowest state of this charge in an earlier search of many sites, shapes and spins, in r²SCAN and HSE06. Its relaxation is in the meta-GGA r²SCAN, as a closed shell. That state's bonds, charges and core levels are used to choose at most three atoms, within 5.5 Å of the defect. On that structure, r²SCAN, the screened hybrid HSE06 and the GGA PBEsol give each one's binding energy as the difference of two total energies (ΔSCF), without and with a whole core hole. Its electron leaves the cell, the valence electrons relax, and the atoms and the other core electrons are held. The hole has no spin, and there is no spin–orbit coupling. Such an energy holds a constant of the PAW file, so only its shift is given, from a reference in the same supercell. Our own code aligns each cell with the perfect one by its far atoms' core levels, and takes out the potential of a charged defect's images, as Kumagai and Oba's point charges (Phys. Rev. B 89, 195205) in the crystal's calculated static permittivity. Bader charges are from critic2, with the smooth valence density summed in the whole density's basins, so they can differ from all-electron ones. The warm-ups start from neutral atoms' density, which in a charged cell draws a harmless warning from VASP's mixer (BRMIX).", "definitions": "A positive shift is to a higher binding energy. It's that between two peaks of one sample, with one Fermi level, in the limit of few defects. A defect that moves the Fermi level also moves all the peaks together, which isn't counted. A charged defect's own potential is counted, with no screening by free carriers or by a nearby defect of the other sign. The initial-state part is from the Kohn–Sham core level in the ground state, and the screening part is the rest, which is negative where the electrons screen the hole better than at the reference. The final state is the one that an SCF with a closed shell reached, and there are no satellites, widths or intensities. Few atoms lie beside a dilute defect, so a shift doesn't show that its peak could be seen. A small v is a vacancy.", "lab_check": "This method missed its lab check, whose mark was a mean miss of 25%. On 36 shifts of a host's atom with one or two known bonds changed, r²SCAN's mean miss was 0.63 eV, or 56% of the measured shifts' mean size (59% in HSE06 and 52% in PBEsol). Of the 34 that were measured at 0.3 eV or more, it gave 33 the right sign and 1 almost no shift, but it gave the smaller shift of Si–H in silicon the wrong sign. All are lines of O, C, Si, Ge or As, so no metal's line was checked, and none was measured at a lone defect in a bulk crystal. They are of the same bond at a surface, at an interface or in a film, where its strain, screening and charge differ. Our shift was too large in 13 of the 14 where our defect was charged (mostly O–H), and too small in 15 of the 22 where it was neutral. On 6 shifts between two forms of a guest, mostly in heavily doped or implanted samples, r²SCAN's mean miss was 2.55 eV (89%), with every sign right. Most of that miss is from two shifts in SiO₂ between forms of opposite charge, which it made about 2.5 times too large.", "known_error": "In our tests in r²SCAN, a cell about twice as large moved 35 shifts at 16 charged defects by a mean 0.02 eV (1.5% of their mean size) and at most 0.08, and 12 shifts at 6 neutral ones by a mean 0.04 eV (6%) and at most 0.15, at a deep defect in silicon. A cutoff of 600 eV with harder PAW files for the light elements moved 20 shifts by a mean 0.01 eV (0.7%). Like atoms' core levels in the perfect cells differ by up to 0.04 eV, and mostly by under 0.01, so a shift of under 0.1 eV means little. Searching 47 defects again, with three times the random moves, found a state that was over 0.1 eV lower at 5 of their 154 stable charges (3%), all in oxides.", "notes": ["Ti's own line isn't given, as this defect is the reference for Ti's other forms in this crystal.", "In our tests on a few gas molecules, the frozen core of this PAW file for Si made Si 2p shifts about 10% larger than all-electron ΔSCF's in PySCF with bonds to F or Cl, and about 20% with bonds to O."], "lines": [{"line": "N 1s", "atom": "N3", "which": "the N whose bonds the defect changes most, or one of several such, which is on or near a site of its own, 1.9 Å from the nearest part of the defect", "neighbours_in_r²SCAN": "2 Si at 1.71 Å and 1 Ti at 1.87 Å", "Bader_charge_in_r²SCAN_e": -2.04, "against": "the line of N in the perfect crystal", "shift_eV": {"r²SCAN": -0.58, "HSE06": -0.56, "PBEsol": -0.56}, "agreement_between_methods": "The three methods agree on the sign. They span 0.02 eV, or 4% of their mean size.", "parts_in_r²SCAN_eV": {"initial_state": -0.17, "screening": -0.41}, "alignment_and_images_included_in_r²SCAN_eV": 0.02, "reference_sites_in_r²SCAN": [{"neighbours": "3 Si at 1.72 to 1.73 Å", "Bader_charge_e": -2.31}]}, {"line": "O 1s", "atom": "O2", "which": "the O whose bonds the defect changes most, or one of several such, which is on or near a site of its own, 1.8 Å from the nearest part of the defect", "neighbours_in_r²SCAN": "1 Si at 1.62 Å and 1 Ti at 1.80 Å", "Bader_charge_in_r²SCAN_e": -1.4, "against": "the line of O in the perfect crystal", "shift_eV": {"r²SCAN": -0.86, "HSE06": -0.82, "PBEsol": -0.84}, "agreement_between_methods": "The three methods agree on the sign. They span 0.04 eV, or 5% of their mean size.", "parts_in_r²SCAN_eV": {"initial_state": -0.18, "screening": -0.68}, "alignment_and_images_included_in_r²SCAN_eV": 0.02, "reference_sites_in_r²SCAN": [{"neighbours": "2 Si at 1.63 Å", "Bader_charge_e": -1.64}]}, {"line": "Si 2p", "atom": "Si14", "which": "of the Si at and around the defect, the one with the largest initial-state shift, which is on or near a site of its own, 3.2 Å from the nearest part of the defect", "neighbours_in_r²SCAN": "1 O at 1.62 Å and 3 N at 1.72 Å", "Bader_charge_in_r²SCAN_e": 3.12, "against": "the line of Si in the perfect crystal", "shift_eV": {"r²SCAN": -0.3, "HSE06": -0.29, "PBEsol": -0.29}, "agreement_between_methods": "The three methods agree on the sign. They span 0.01 eV, or 3% of their mean size.", "parts_in_r²SCAN_eV": {"initial_state": -0.22, "screening": -0.08}, "alignment_and_images_included_in_r²SCAN_eV": 0.02, "reference_sites_in_r²SCAN": [{"neighbours": "1 O at 1.63 Å and 3 N at 1.72 to 1.73 Å", "Bader_charge_e": 3.13}]}], "structure_in_r²SCAN": {"shape": "One Ti lies on a 4-fold site of Si, with 1 O at 1.80 Å and 3 N at 1.87 to 1.89 Å.", "largest_force_eV_per_Å": 0.02, "triplet_above_the_closed_shell_at_this_structure_and_k_point_eV": 4.1, "nearest_and_most_shifted_atoms": {"columns": "atom, x, y and z (Å from the defect's middle), Bader charge (e), and initial-state shift (eV; N 1s, O 1s and Si 2p) from its own site in the perfect crystal, or for one of the defect's own atoms from its reference", "rows": ["Ti1 0.000 0.000 0.000 +2.11 –", "O2 1.716 0.397 0.351 -1.40 -0.18", "N3 -0.436 -0.239 -1.804 -2.04 -0.17", "N4 -1.137 1.255 0.823 -2.06 -0.21", "N5 -0.414 -1.666 0.787 -2.05 -0.10", "Si6 -1.366 1.030 -2.463 +3.13 -0.06", "Si7 -0.051 -1.745 2.453 +3.13 -0.02", "Si8 -0.043 -1.766 -2.467 +3.13 -0.03", "Si9 -1.391 1.043 2.488 +3.13 -0.11", "Si10 -1.404 2.732 0.008 +3.13 -0.05", "N11 -0.962 2.513 -1.655 -2.31 +0.13", "Si12 -1.346 -2.865 -0.002 +3.13 -0.03", "N13 -0.429 -0.216 3.183 -2.31 +0.07", "Si14 3.234 -0.057 0.024 +3.12 -0.22", "O15 1.530 -2.047 -2.161 -1.64 +0.05", "N16 -0.967 -2.993 -1.680 -2.31 +0.04", "N17 -4.801 1.167 0.766 -2.31 +0.09"]}, "primitive_cell_Å": ["0.0000 0.0000 4.8559", "4.4423 2.7505 0.0000", "-4.4423 2.7505 0.0000"], "supercell_matrix": [[-2, 2, 1], [-2, -2, -1], [0, -2, 1]], "nearest_image_Å": 13.5}, "run_times": ["r²SCAN relaxation in VASP, with core levels and a triplet's single point (160 atoms): 734 s on 16 vCPUs (AMD EPYC).", "r²SCAN relaxation of the perfect cell in VASP, with core levels (160 atoms): 292 s on 16 vCPUs (AMD EPYC).", "r²SCAN single point in VASP, and its Bader charges in critic2, 2 runs (160 atoms): 324 to 393 s each on 16 vCPUs (AMD EPYC).", "r²SCAN single points without a core hole and with each, in VASP, from a semilocal warm-up, 4 runs (160 atoms): 330 to 1,233 s each on 16 vCPUs (AMD EPYC).", "HSE06 single point without a core hole, in VASP, from a semilocal warm-up, 2 runs (160 atoms): 838 to 1,005 s each on 16 vCPUs (AMD EPYC).", "HSE06 single point with a core hole, in VASP, from a semilocal warm-up, 6 runs (160 atoms): 528 to 1,189 s each on 16 vCPUs (AMD EPYC, Intel Xeon).", "PBEsol single points without a core hole and with each, in VASP, from a semilocal warm-up, 4 runs (160 atoms): 149 to 354 s each on 16 vCPUs (AMD EPYC).", "PBEsol single point without a core hole, in VASP, from a semilocal warm-up (160 atoms): 70 s on 16 vCPUs (AMD EPYC)."]}